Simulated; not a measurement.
{"formula": "ZnSnSb2", "space_group": "I-42d", "property": "band gap", "method": {"name": "HSE06, without phonons or spin–orbit coupling, but for the values that name the coupling", "program": "dft"}, "notes": ["The change that spin–orbit coupling makes to the gap is from HSE06 made self-consistent with it.", "The gap with the coupling is the one to compare with measurement.", "In our tests on 16 gaps under 4 eV, HSE06 with the coupling was 0.2 eV narrower than measured on average, and it can be 1 eV narrower in an ionic crystal."], "values": {"band_gap_eV": 0.58, "gap_type": "direct", "valence_top_at": "Γ", "conduction_bottom_at": "Γ", "least_direct_gap_eV": 0.58, "band_gap_with_spin_orbit_eV": 0.32, "least_direct_gap_with_spin_orbit_eV": 0.32}, "measured": ["Measured: band gap 0.4 eV (chalcopyrite).", "Measured: band gap 0.4 eV.", "Measured: band gap 0.4 eV (chalcopyrite, 298 K)."], "structure": {"cell": {"a": 6.28, "c": 12.601}, "sites": [["Zn", "4a", 0, 0, 0], ["Sn", "4b", 0, 0, 0.5], ["Sb", "8d", 0.2233, 0.25, 0.125]], "relaxed_in": "r²SCAN+rVV10", "starting_structure": "a calculated one from the Materials Project"}, "ground_state": {"method": "r²SCAN+rVV10", "program": "dft", "energy_above_hull_meV_per_atom": 0, "band_gap_eV": 0.25, "band_gap_with_spin_orbit_eV": 0.0, "magnetic_order": "none"}, "notes_on_the_results": {"on_the_method": {"known_error": "In our tests on 27 semiconductors to which it gave under 1 eV, HSE06 missed the measured gap by 0.2 eV on average."}}, "run_times": {"this_property": ["HSE06 single point with band energies, 2 runs (8 atoms, 75 k-points, bands at 3 k-points): 48 to 52 s each on 16 vCPUs (AMD EPYC).", "HSE06+SOC single point (8 atoms, 75 k-points): 15 min on 16 vCPUs (Intel Xeon).", "HSE06+SOC single point with band energies, 3 runs (8 atoms, 75 k-points, bands at 3 k-points): 5.7 to 6.5 min each on 32 vCPUs (Intel Xeon), summing to 18 min.", "Together these used 14 vCPU-hours."]}}